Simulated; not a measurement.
{"material": "amorphous SiO₂/largely crystalline HfO₂ with an oxide layer of 75% Eu and 25% Pr", "family": "dipole layers between amorphous silica and largely crystalline hafnia", "design": {"dopant": "Eu", "codopant": "Pr", "share": 25}, "added_cations_1e14_per_cm2": {"Eu": 5.44, "Pr": 1.81}, "method": "Learned potentials made this structure. NEP89 quenched the two films, and PET-MAD relaxed them, and then, with every mass set to 25 u, melted the middle of the stack at 5000 K, held it at 3200 K for 4.5 ps, cooled it to 1400 K in 9 ps and then to 100 K, and relaxed it. r²SCAN in VASP at 420 eV (PAW, Γ point, dipole correction) then relaxed it for up to 12 steps, towards 0.12 eV/Å. Atoms tagged 0 stayed where the potentials put them, and those tagged 2 moved as one body. A threshold shift is the vacuum step of a blank, which is the same stack with a layer of HfO₂, less this stack's. The learned potential is poor for open 4f shells, so it melted Y in place of Eu, and only the DFT relaxation tells the two apart. There Eu is trivalent, with its 4f electrons held in the core, so their levels are left out of the gap. The learned potential is poor for open 4f shells, so it melted La in place of Pr, and only the DFT relaxation tells the two apart. There Pr is trivalent, with its 4f electrons held in the core, so their levels are left out of the gap. Our DFT code has no PAW file of Eu, Gd or Yb with 4f in the core, so VASP calculated these cells. The undoped ones are our DFT code's.", "check_against_measurements": "This method missed its check: for six elements, differences between mean shifts were 0.32 V off, where 0.25 was allowed and predicting no change gives 0.44. That supports a large change's direction, and not its size. The other quantities are unchecked. No measured shift was compared for Eu. No measured shift was compared for Pr.", "limits": "There is no silicon channel, gate metal or fixed charge, and the layer was put at the interface by hand. The potentials have no explicit long-range electrostatics. PET-MAD's energies favour large dipoles more than r²SCAN's do, so it probably exaggerates differences between layers. The slab's free faces can set its gap. The melt's height is fixed by an assumed volume for each oxide, which the added thickness mostly repeats.", "note": "This is one small glass. Its step scatters from glass to glass by 0.6 to 1.2 V, depending on the layer, so only the mean of many is a prediction. A state's shares are of its weight inside VASP's PAW spheres, and another division would give other shares.", "caution": "Some of these results are doubtful; see the notes after them.", "zero_of_the_shifts": "The blank only adds HfO₂ to HfO₂, which should shift nothing, yet its vacuum step lies 0.26 ± 0.05 V from that of the stack with no layer, for an unknown cause. So the zero of these shifts is unsure by about that much, and those from the blank were mostly more negative than the measured ones.", "threshold_shift_of_all_cells_V": {"mean": -0.383, "standard_error": 0.066, "cells": 128, "mean_from_the_stack_with_no_layer": -0.118}, "r2SCAN": {"vacuum_step_hafnia_less_silica_eV": -0.929, "slab_gap_eV": 4.027, "highest_filled_state_shares": {"O": 0.92, "Si": 0.0, "Hf": 0.06, "Eu": 0.02, "Pr": 0.0}, "lowest_empty_state_shares": {"O": 0.14, "Si": 0.0, "Hf": 0.85, "Eu": 0.01, "Pr": 0.0}, "threshold_shift_V": 0.196, "largest_force_left_eV_per_angstrom": 0.112, "dopants": {"Eu": {"effective_coordination_number": 5.95, "oxygen_bond_angstrom": 2.337, "share_of_its_oxygens_on_Si": 0.52, "share_of_its_oxygens_on_Hf": 0.55}, "Pr": {"effective_coordination_number": 5.17, "oxygen_bond_angstrom": 2.427, "share_of_its_oxygens_on_Si": 0.75, "share_of_its_oxygens_on_Hf": 0.25}}, "Si_O_Si_bridges": 40, "oxygens_on_one_Si": 16, "O_O_bonds": 0}, "structure_from_the_learned_potentials": {"cell_angstrom": [10.5, 10.5, 30.0], "elements": "O O Si O O O O O O O Si O O O Si Si O O Si Si O O Si Si O O Si O Si Si O Si Si Si Si Si O Si Si O Si O Si O O O O O Si O O O O O O Si O O O O O O O Si O O Si O O O O O O Hf Hf Hf O O O Hf O O O O O Hf O O O Hf Hf Hf O O O Hf O O O O O Hf O O O O O O O Hf O O O O Hf O Hf O O Hf Hf O O O Hf O O O O O Hf O Hf Hf Hf Hf O Hf O O O Hf O Hf O Eu O O Pr O O O O Pr Eu O O O Eu Eu Eu O O Eu", "tags": "10100010110100101111011010000011100011111111101011110000100000100001011122112221211122111112122221211212212122121111121221112222222111121112222111111111111111111111", "positions_angstrom": [[8.25, 8.73, 10.365], [10.096, 2.97, 6.42], [0.203, 0.594, 11.491], [10.276, 7.886, 8.544], [8.275, 9.634, 7.9], [0.673, 5.413, 7.662], [7.494, 2.583, 9.904], [6.567, 9.819, 5.755], [1.134, 6.356, 10.111], [3.558, 2.636, 11.641], [7.968, 6.648, 6.769], [2.303, 3.694, 14.246], [10.433, 0.871, 7.965], [6.603, 4.826, 8.762], [5.525, 8.867, 13.406], [10.237, 1.318, 6.41], [2.777, 5.144, 17.797], [1.236, 0.603, 12.728], [6.61, 1.928, 15.176], [2.127, 5.276, 10.772], [8.426, 7.992, 5.914], [10.154, 3.581, 13.562], [5.932, 6.186, 14.944], [3.906, 7.888, 8.32], [3.39, 6.057, 11.473], [9.047, 0.356, 5.786], [1.273, 0.52, 8.796], [5.052, 3.951, 6.94], [8.095, 9.594, 6.288], [8.754, 8.41, 8.852], [5.777, 4.361, 11.239], [3.635, 7.709, 11.408], [3.182, 2.722, 10.083], [2.573, 0.771, 6.256], [4.541, 2.48, 7.391], [5.128, 10.182, 6.421], [2.386, 8.353, 12.17], [9.427, 2.969, 14.922], [8.416, 8.947, 11.948], [7.117, 9.3, 12.946], [6.903, 4.118, 10.194], [5.028, 7.886, 12.234], [1.104, 4.45, 13.493], [2.676, 4.24, 9.695], [1.304, 4.472, 11.887], [2.347, 10.496, 7.692], [5.348, 2.341, 14.216], [4.578, 6.407, 8.171], [9.036, 3.061, 10.216], [9.951, 1.984, 10.998], [8.451, 4.454, 10.998], [8.098, 2.152, 14.475], [7.896, 7.128, 8.338], [5.435, 1.147, 7.102], [3.135, 2.264, 6.595], [9.962, 4.317, 7.383], [9.514, 10.124, 12.157], [4.354, 2.448, 8.997], [2.32, 7.533, 8.081], [6.473, 6.124, 6.412], [8.878, 5.3, 6.659], [1.109, 0.936, 5.575], [3.959, 8.282, 9.907], [0.96, 6.769, 8.556], [9.624, 3.639, 8.83], [4.681, 8.892, 7.306], [5.628, 5.337, 7.563], [1.955, 1.771, 9.576], [3.78, 10.468, 5.497], [9.134, 7.665, 12.632], [0.629, 5.955, 13.92], [0.686, 10.247, 10.136], [5.765, 5.671, 22.493], [7.02, 2.169, 24.074], [8.512, 5.723, 17.044], [10.471, 5.716, 19.876], [8.488, 5.674, 22.679], [5.766, 2.17, 22.492], [5.728, 0.421, 24.449], [6.274, 5.362, 20.274], [5.726, 7.426, 24.448], [2.322, 9.969, 19.434], [6.521, 5.864, 16.426], [10.082, 4.588, 18.084], [0.473, 3.922, 24.441], [9.604, 7.422, 22.967], [4.267, 7.323, 20.76], [9.653, 7.521, 20.799], [6.476, 2.762, 16.543], [3.338, 0.634, 18.146], [6.682, 0.35, 17.792], [7.022, 9.168, 24.074], [4.84, 9.659, 18.318], [3.24, 2.172, 22.688], [5.768, 9.167, 22.491], [9.602, 3.922, 22.966], [0.474, 0.421, 24.441], [7.12, 9.978, 19.67], [8.49, 9.171, 22.68], [5.012, 5.449, 18.82], [9.437, 6.955, 18.301], [4.352, 7.424, 22.979], [10.118, 9.432, 18.829], [8.169, 7.42, 24.497], [2.914, 3.922, 24.501], [6.826, 7.402, 20.112], [5.726, 3.924, 24.449], [6.759, 3.315, 20.313], [8.167, 3.922, 24.493], [1.765, 9.171, 24.074], [9.771, 3.848, 20.777], [0.472, 7.422, 24.441], [1.552, 7.021, 19.857], [8.658, 7.044, 15.357], [7.954, 8.903, 15.398], [8.438, 1.204, 17.898], [1.113, 2.305, 20.446], [0.516, 5.666, 22.485], [4.5, 5.426, 14.964], [1.766, 5.67, 24.073], [7.021, 5.672, 24.074], [1.613, 4.376, 20.101], [4.659, 0.312, 20.925], [5.298, 1.653, 18.556], [9.603, 0.423, 22.968], [3.238, 9.174, 22.688], [2.913, 0.422, 24.503], [3.238, 5.673, 22.687], [0.512, 2.17, 22.486], [8.169, 0.42, 24.496], [4.354, 0.423, 22.98], [0.015, 0.51, 20.88], [8.424, 8.395, 19.296], [0.847, 9.159, 20.347], [5.352, 9.002, 20.217], [4.354, 3.924, 22.977], [2.988, 2.04, 19.728], [5.02, 2.257, 20.422], [7.666, 8.941, 17.333], [0.515, 9.167, 22.486], [8.486, 2.171, 22.68], [1.767, 2.171, 24.073], [2.912, 7.422, 24.502], [3.133, 5.683, 19.713], [5.97, 7.876, 14.713], [8.598, 3.038, 19.089], [0.484, 2.07, 18.592], [4.358, 4.169, 20.874], [3.008, 1.24, 14.404], [6.696, 5.499, 13.696], [3.311, 2.434, 16.82], [8.952, 4.389, 15.562], [4.511, 9.99, 13.84], [0.701, 8.514, 13.562], [8.835, 5.615, 13.442], [9.729, 9.678, 15.276], [7.667, 5.058, 18.792], [0.036, 2.237, 15.815], [1.415, 3.576, 17.194], [10.438, 0.329, 17.125], [4.766, 4.25, 16.946], [6.68, 0.302, 15.656], [2.141, 0.117, 16.567], [4.65, 4.117, 12.962]]}, "structure_after_r2SCAN": {"cell_angstrom": [10.5, 10.5, 30.0], "elements": "O O Si O O O O O O O Si O O O Si Si O O Si Si O O Si Si O O Si O Si Si O Si Si Si Si Si O Si Si O Si O Si O O O O O Si O O O O O O Si O O O O O O O Si O O Si O O O O O O Hf Hf Hf O O O Hf O O O O O Hf O O O Hf Hf Hf O O O Hf O O O O O Hf O O O O O O O Hf O O O O Hf O Hf O O Hf Hf O O O Hf O O O O O Hf O Hf Hf Hf Hf O Hf O O O Hf O Hf O Eu O O Pr O O O O Pr Eu O O O Eu Eu Eu O O Eu", "tags": "10100010110100101111011010000011100011111111101011110000100000100001011122112221211122111112122221211212212122121111121221112222222111121112222111111111111111111111", "positions_angstrom": [[8.205, 8.798, 10.315], [10.096, 2.97, 6.42], [0.227, 0.601, 11.453], [10.276, 7.886, 8.544], [8.275, 9.634, 7.9], [0.673, 5.413, 7.662], [7.492, 2.515, 9.807], [6.567, 9.819, 5.755], [1.122, 6.335, 10.106], [3.5, 2.555, 11.636], [7.968, 6.648, 6.769], [2.123, 3.764, 14.354], [10.433, 0.871, 7.965], [6.603, 4.826, 8.762], [5.559, 8.986, 13.24], [10.237, 1.318, 6.41], [2.75, 5.187, 17.456], [1.264, 0.664, 12.659], [6.637, 2.042, 15.004], [2.223, 5.332, 10.702], [8.426, 7.992, 5.914], [10.144, 3.619, 13.272], [5.82, 6.347, 14.748], [3.906, 7.888, 8.32], [3.499, 6.157, 11.3], [9.047, 0.356, 5.786], [1.273, 0.52, 8.796], [5.052, 3.951, 6.94], [8.095, 9.594, 6.288], [8.754, 8.41, 8.852], [5.72, 4.204, 11.152], [3.665, 7.812, 11.354], [3.172, 2.702, 10.074], [2.573, 0.771, 6.256], [4.541, 2.48, 7.391], [5.128, 10.182, 6.421], [2.441, 8.377, 12.191], [9.343, 2.985, 14.592], [8.489, 8.986, 11.874], [7.208, 9.297, 12.893], [6.868, 4.022, 10.133], [5.107, 7.977, 12.081], [1.052, 4.512, 13.428], [2.725, 4.24, 9.665], [1.583, 4.535, 11.921], [2.347, 10.496, 7.692], [5.278, 2.569, 14.25], [4.578, 6.407, 8.171], [9.016, 3.006, 10.168], [9.964, 1.974, 10.938], [8.387, 4.386, 10.953], [7.987, 2.261, 14.064], [7.896, 7.128, 8.338], [5.435, 1.147, 7.102], [3.135, 2.264, 6.595], [9.962, 4.317, 7.383], [9.533, 10.179, 12.119], [4.354, 2.448, 8.997], [2.32, 7.533, 8.081], [6.473, 6.124, 6.412], [8.878, 5.3, 6.659], [1.109, 0.936, 5.575], [3.928, 8.4, 9.856], [0.96, 6.769, 8.556], [9.624, 3.639, 8.83], [4.681, 8.892, 7.306], [5.628, 5.337, 7.563], [1.929, 1.801, 9.537], [3.78, 10.468, 5.497], [9.25, 7.68, 12.426], [0.555, 6.005, 13.824], [0.713, 10.226, 10.118], [5.648, 5.715, 22.049], [6.902, 2.213, 23.631], [8.488, 5.799, 16.689], [10.386, 5.738, 19.475], [8.371, 5.717, 22.236], [5.648, 2.214, 22.048], [5.61, 0.464, 24.005], [6.216, 5.394, 19.912], [5.609, 7.47, 24.005], [1.936, 10.097, 18.719], [6.483, 5.907, 16.156], [10.032, 4.678, 17.672], [0.356, 3.966, 23.997], [9.487, 7.465, 22.524], [4.108, 7.408, 20.374], [9.556, 7.505, 20.399], [6.745, 2.891, 16.381], [3.299, 0.645, 17.711], [6.633, 0.286, 17.528], [6.904, 9.212, 23.631], [4.744, 9.664, 17.996], [3.123, 2.216, 22.245], [5.651, 9.21, 22.047], [9.485, 3.965, 22.523], [0.356, 0.465, 23.998], [7.037, 9.95, 19.364], [8.372, 9.214, 22.237], [4.962, 5.571, 18.482], [9.444, 7.059, 17.856], [4.235, 7.468, 22.535], [9.863, 9.452, 18.58], [8.052, 7.464, 24.054], [2.797, 3.966, 24.057], [6.689, 7.434, 19.856], [5.609, 3.968, 24.006], [6.626, 3.354, 19.809], [8.05, 3.965, 24.049], [1.647, 9.214, 23.63], [9.686, 3.877, 20.345], [0.355, 7.465, 23.998], [1.456, 7.079, 19.43], [8.548, 7.103, 15.026], [7.916, 8.967, 15.15], [8.396, 1.063, 17.597], [1.026, 2.383, 20.03], [0.398, 5.709, 22.041], [4.367, 5.632, 14.783], [1.649, 5.713, 23.629], [6.904, 5.715, 23.63], [1.541, 4.443, 19.736], [4.503, 0.348, 20.492], [5.234, 1.654, 18.141], [9.486, 0.466, 22.525], [3.12, 9.218, 22.245], [2.796, 0.466, 24.06], [3.121, 5.717, 22.243], [0.395, 2.213, 22.043], [8.052, 0.464, 24.052], [4.236, 0.466, 22.536], [-0.004, 0.559, 20.473], [8.274, 8.312, 18.935], [0.713, 9.185, 19.927], [5.272, 9.026, 19.883], [4.237, 3.968, 22.534], [2.896, 2.064, 19.3], [4.898, 2.29, 19.991], [7.469, 8.871, 17.039], [0.397, 9.211, 22.043], [8.368, 2.214, 22.236], [1.649, 2.215, 23.629], [2.795, 7.466, 24.058], [3.05, 5.751, 19.34], [5.87, 8.024, 14.588], [8.503, 3.062, 18.543], [0.367, 2.19, 18.206], [4.252, 4.195, 20.451], [3.029, 1.285, 14.125], [6.52, 5.672, 13.446], [3.27, 2.393, 16.501], [8.894, 4.43, 15.214], [4.627, 10.199, 13.535], [0.699, 8.41, 13.607], [8.691, 5.612, 13.118], [9.727, 9.623, 15.094], [7.699, 5.271, 18.526], [-0.142, 2.184, 15.507], [1.371, 3.66, 16.715], [10.525, 0.295, 16.926], [4.76, 4.235, 16.657], [6.678, 0.405, 15.403], [2.221, 0.07, 16.033], [4.523, 4.255, 12.869]]}, "notes_on_the_results": {"known_limit": "Where our DFT code holds a lanthanide's 4f shell in the core, it uses pslibrary's PAW files with an added f projector. That projector was set by agreement with VASP, so a repeat in VASP isn't wholly independent. "}, "run_times": ["melt and quench of 2 cells with the learned potential PET-MAD, 64 runs (164 atoms): 2,054 to 5,279 s each on 4 vCPUs (AMD EPYC, Intel Xeon).", "r²SCAN relaxation in VASP, 128 runs (164 atoms): 1,186 to 5,922 s each on 16 vCPUs (AMD EPYC, Intel Xeon).", "HSE06 single point in VASP, 4 runs (164 atoms): 1,214 to 2,394 s each on 16 vCPUs (AMD EPYC)."]}